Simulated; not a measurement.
{"formula": "TaMo4", "space_group": "I4/mmm", "property": "relaxed structure and formation energy", "method": {"name": "r²SCAN", "program": "dft", "known_error": "On alloys and other crystals with few anions or none in our tests, it missed measured formation enthalpies by 0.05 eV per atom and volumes by 1.5% on average. Its competing phases and elements may have used one too. Put on one zero, their energies agreed within 0.13 meV per atom in nine of ten, but about one magnetic run in fifty ended in another state."}, "notes": ["A learned potential took the relaxation's first steps, and DFT finished it. No distortion of lower symmetry was looked for, except any that an order of spins or orbitals brings, so the crystal may be unstable against one.", "The values with spin–orbit coupling rest on a further run, with no atom moved. All the others leave it out.", "The hull is built from a list of measured and predicted phases of these elements, in the same method. Most of those were relaxed by a learned potential and then loosely by DFT, which in a few left the potential's cell as it was.", "In our tests the cohesive energies of 22 transition metals missed by 0.4 eV per atom on average, and a compound carries its elements' errors in proportion.", "The states at the Fermi level are averaged over about 0.1 eV.", "A label such as Mo1 counts that element's sites, in the structure's order.", "The formation energy is relative to bcc Ta and bcc Mo.", "Our list of phases has no other structure of this formula, so none was compared."], "structure": {"cell": {"a": 3.172, "c": 15.969}, "sites": [["Ta", "2a", 0, 0, 0], ["Mo", "4e", 0, 0, 0.1994], ["Mo", "4e", 0, 0, 0.3963]], "relaxed_in": "r²SCAN", "before_relaxation": {"source": "a calculated one from the Alexandria database", "space_group": "I4/mmm", "cell": {"a": 3.186, "c": 16.031}, "sites": [["Ta", "2a", 0, 0, 0], ["Mo", "4e", 0, 0, 0.1994], ["Mo", "4e", 0, 0, 0.3964]]}}, "values": {"formation_energy_eV_per_atom": -0.115, "energy_above_hull_meV_per_atom": 0, "cohesive_energy_eV_per_atom": 6.21, "band_gap_eV": 0.0, "states_at_fermi_level_per_eV_per_atom": 0.37, "unenhanced_sommerfeld_coefficient_mJ_per_K2_per_mol_of_atoms": 0.88, "density_g_per_cm3": 11.67, "volume_Å3_per_atom": 16.07, "magnetic_order": "none", "formation_energy_with_spin_orbit_eV_per_atom": -0.118, "band_gap_with_spin_orbit_eV": 0.0, "states_at_fermi_level_with_spin_orbit_per_eV_per_atom": 0.37, "dimensions_of_bonding": 3, "is_polar": false, "nearest_neighbours_Å": {"Mo–Mo": 2.71, "Ta–Mo": 2.79}, "neighbours": {"Ta": "10 Mo (8 at 2.79 and 2 at 3.18 Å) and 4 Ta at 3.17 Å", "Mo1": "13 Mo (8 at 2.71 to 2.76 and 5 at 3.14 to 3.17 Å) and 1 Ta at 3.18 Å", "Mo2": "10 Mo (4 at 2.71 and 6 at 3.14 to 3.31 Å) and 4 Ta at 2.79 Å"}, "lowest_mixture_of_other_formulas": [{"formula": "Ta3Mo17", "space_group": "C2/m", "share_of_atoms": 0.727, "formation_energy_eV_per_atom": -0.086, "structure_is_from": "our own calculations"}, {"formula": "TaMo2", "space_group": "I4/mmm", "share_of_atoms": 0.273, "formation_energy_eV_per_atom": -0.182, "structure_is_from": "OQMD"}], "energy_above_that_mixture_meV_per_atom": -2}, "notes_on_the_results": {"notes": ["The relaxed crystal is itself among the listed phases, one from Alexandria.", "No lower state came from starting with parallel spins."]}, "run_times": {"relaxation_and_ground_state": ["The learned potential PET-MAD, first guess at the structure, which DFT may not use (5 atoms): 11 s on 4 vCPUs (Intel Xeon).", "r²SCAN single point, 5 runs (5 atoms): from 3 s (512 k-points, light settings) to 10 s (1,024 k-points) on 4 vCPUs, summing to 35 s.", "r²SCAN relaxation (5 atoms, 576 k-points, 6 steps): 7 s on 4 vCPUs (AMD EPYC 9R45).", "r²SCAN single point with band energies (5 atoms, 576 k-points, bands at 255 k-points): 14 s on 4 vCPUs (AMD EPYC).", "r²SCAN single point with density of states (5 atoms, 243 k-points, 1,944-point k-mesh for the density of states): 5 s on 4 vCPUs (AMD EPYC 9R45).", "r²SCAN+SOC single point with density of states (5 atoms, 243 k-points, 1,944-point k-mesh for the density of states): 22 s on 4 vCPUs (Intel Xeon 6975P-C).", "Together these used 6.3 vCPU-minutes."]}}